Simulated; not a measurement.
{"formula": "Cd3In2Br8", "space_group": "C2/m", "property": "spin–orbit splittings at the band edges", "method": {"name": "r²SCAN with spin–orbit coupling", "program": "dft", "known_error": "In our tests on 11 semiconductors with no atom heavier than tellurium, r²SCAN's split-off energies were typically 5% under the measured ones (in Carrier and Wei, arXiv:cond-mat/0403409), while its gaps are usually too narrow, and its spin splittings have had only one test against measurement (Sakano et al., arXiv:1205.3005)."}, "notes": ["The bands, and so the gap, were made self-consistent with spin–orbit coupling, with no atom moved.", "The crystal has an inversion, which with time reversal keeps every level twofold, so no band's spins are split.", "Coordinates of k are in the reciprocal axes of the conventional cell.", "The remaining notes are on the crystal's structure and ground state.", "The gap of a halide in r²SCAN+rVV10 is typically 25 to 35% too narrow, by our tests."], "values": {"r²SCAN_gap_without_the_coupling_eV": 2.6, "r²SCAN_gap_with_the_coupling_eV": 2.58, "valence_top_at": "near k = (1, 0.33, 0)", "conduction_bottom_at": "zone-boundary point k = (1, 0, 0)", "valence_spin_splitting_meV": 0, "valence_spin_splitting_coefficient_α_eV_Å": 0, "conduction_spin_splitting_meV": 0, "conduction_spin_splitting_coefficient_α_eV_Å": 0}, "structure": {"cell": {"a": 15.852, "b": 8.038, "c": 7.057, "beta": 107.34}, "sites": [["Cd", "2a", 0, 0, 0], ["Cd", "4h", 0, 0.2586, 0.5], ["In", "4i", 0.2643, 0, 0.8351], ["Br", "4i", 0.103, 0, 0.4019], ["Br", "4i", 0.3877, 0, 0.5554], ["Br", "8j", 0.1005, 0.2414, 0.8957]], "relaxed_in": "r²SCAN+rVV10", "starting_structure": "a calculated one from the Alexandria database"}, "ground_state": {"method": "r²SCAN+rVV10", "program": "dft", "energy_above_hull_meV_per_atom": 47, "magnetic_order": "none"}, "notes_on_the_results": {"notes": ["Without the coupling, neither edge is a threefold level that lies clear of the other bands, so no split-off energy is given."]}, "run_times": {"this_property": ["r²SCAN single point, 2 runs (13 atoms): 10 s (24 k-points) and 28 s (100 k-points) on 4 vCPUs (Intel Xeon).", "r²SCAN single point with band energies (13 atoms, 24 k-points, bands at 78 k-points): 15 s on 16 vCPUs (Intel Xeon).", "r²SCAN single point with band energies (13 atoms, 24 k-points, bands at 26 k-points): 10 s on 4 vCPUs (Intel Xeon).", "r²SCAN+SOC single point with band energies (13 atoms, 24 k-points, with a search for the band edges over many further k-points): 25 s on 16 vCPUs (Intel Xeon).", "Together these used 14 vCPU-minutes."]}}